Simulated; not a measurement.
{"formula": "C19H14O2", "space_group": "P-1", "property": "orbital make-up of the electronic states", "method": {"name": "r²SCAN+rVV10, with Löwdin's projections of the states", "program": "our DFT code", "known_error": "In our tests on 61 crystals, our DFT code and VASP agreed within 0.05 eV on a centre and 1 point on a share nine times in ten, but another choice of orbitals often changes a share by 10 to 60% of itself, and typically moves a centre by 0.1 eV, or by 0.3 for an early metal's d and 0.7 for a metal's p."}, "notes": ["Our DFT code projects the states on free atoms' orbitals, made orthogonal by Löwdin's method, and our own script averages over energy, so counts and shares are approximate.", "A shell's centre is the mean energy of the middle 80% of its filled states, over all its element's atoms, and its marks are the means around their 10% and 90% points. Its count includes its share of the bonds, so a formally empty shell has one too.", "What a shell has below the lowest energy that is counted, as in the 2s bands of N, O and F, is left out, so its count can be short.", "Energies are from the valence-band top, and states are counted down to −12 eV. A shell may have gaps between its marks, so its centre is a mean and needn't be a level. Weight in a distant band can pull a mark far out, and the centre too.", "The shares of the highest filled and the lowest empty state are means over any states that are degenerate with them. Those within 0.3 eV can differ, since a flatter band nearby can outweigh that state.", "The rest of the states lies in shells that aren't named, such as most elements' outer s, or in no orbital, as between the atoms.", "The remaining notes are on the crystal's structure and ground state.", "In a crystal of molecules, the gap in r²SCAN+rVV10 was typically 35 to 45% narrower than by G₀W₀ in our tests."], "values": {"filled_shells": {"C 2p": {"electrons_per_atom": 2.8, "centre_eV": -4.69, "lower_mark_eV": -9.5, "upper_mark_eV": -0.9}, "H 1s": {"electrons_per_atom": 0.7, "centre_eV": -5.75, "lower_mark_eV": -9.8, "upper_mark_eV": -3.0}, "O 2p": {"electrons_per_atom": 4.5, "centre_eV": -4.71, "lower_mark_eV": -9.3, "upper_mark_eV": -1.1}}, "shares_within_0.3_eV_of_the_valence_band_top_percent": {"C 2p": 77, "O 2p": 22, "the rest": 1}, "shares_within_0.3_eV_of_the_conduction_band_bottom_percent": {"C 2p": 89, "O 2p": 1, "H 1s": 1, "the rest": 9}, "shares_of_the_highest_filled_state_percent": {"C 2p": 78, "O 2p": 21, "the rest": 1}, "shares_of_the_lowest_empty_state_percent": {"C 2p": 88, "O 2p": 2, "H 1s": 1, "the rest": 9}}, "structure": {"cell": {"a": 8.564, "b": 8.692, "c": 10.087, "alpha": 82.07, "beta": 72.11, "gamma": 66.39}, "sites": [["C", "2i", 0.023, 0.2528, 0.2929], ["C", "2i", 0.0551, 0.3825, 0.3303], ["C", "2i", 0.0683, 0.1446, 0.7804], ["C", "2i", 0.1093, 0.1462, 0.6361], ["C", "2i", 0.1612, 0.1229, 0.2109], ["C", "2i", 0.1769, 0.0176, 0.85], ["C", "2i", 0.2268, 0.3807, 0.2867], ["C", "2i", 0.2605, 0.0206, 0.5606], ["C", "2i", 0.291, 0.3978, 0.8361], ["C", "2i", 0.2979, 0.5428, 0.872], ["C", "2i", 0.3269, 0.8906, 0.7749], ["C", "2i", 0.3299, 0.1256, 0.1655], ["C", "2i", 0.3683, 0.8932, 0.6297], ["C", "2i", 0.3659, 0.2545, 0.2021], ["C", "2i", 0.4063, 0.5309, 0.2774], ["C", "2i", 0.4121, 0.6758, 0.3165], ["C", "2i", 0.4358, 0.2896, 0.7394], ["C", "2i", 0.4475, 0.7478, 0.8475], ["C", "2i", 0.4483, 0.5822, 0.8148], ["H", "2i", 0.0509, 0.7589, 0.1606], ["H", "2i", 0.0503, 0.5151, 0.6063], ["H", "2i", 0.024, 0.2441, 0.5825], ["H", "2i", 0.1098, 0.7477, 0.6721], ["H", "2i", 0.138, 0.0193, 0.1839], ["H", "2i", 0.1455, 0.0168, 0.9623], ["H", "2i", 0.1731, 0.3695, 0.8814], ["H", "2i", 0.1846, 0.6303, 0.9441], ["H", "2i", 0.2933, 0.0232, 0.4478], ["H", "2i", 0.2957, 0.7601, 0.3886], ["H", "2i", 0.4377, 0.0246, 0.1023], ["H", "2i", 0.43, 0.1771, 0.7098], ["H", "2i", 0.4599, 0.6982, 0.0391], ["H", "2i", 0.4857, 0.7953, 0.5703], ["O", "2i", 0.2496, 0.5086, 0.3345], ["O", "2i", 0.3757, 0.779, 0.9934]], "relaxed_in": "r²SCAN+rVV10", "starting_structure": "a measured one from the Crystallography Open Database"}, "ground_state": {"method": "r²SCAN+rVV10", "program": "our DFT code", "energy_above_hull_meV_per_atom": 195, "magnetic_order": "none"}, "notes_on_the_results": {"notes": ["The remaining notes are on the crystal's structure and ground state.", "Its volume ends 7% smaller than in the measured structure from which it began. The calculation leaves out thermal and zero-point expansion."]}, "run_times": {"this_property": ["Our DFT code, r²SCAN+rVV10 single point with density of states (70 atoms, 48 k-points, 336-point k-mesh for the density of states): 12 min on 16 vCPUs (Intel Xeon)."]}}